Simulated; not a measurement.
{"formula": "InPu2Cl6", "space_group": "P-31m", "property": "band gap", "method": {"name": "HSE06, without phonons or spin–orbit coupling", "program": "dft", "known_error": "We have no test on such magnets, and in our tests on four magnetic dioxides of actinides HSE06 missed the measured gap by 0.3 eV on average."}, "notes": ["Spin–orbit coupling, which is left out, splits a partly filled f shell, and may change this gap markedly.", "The remaining notes are on the crystal's structure and ground state.", "A partly filled 5f shell has several states in r²SCAN, and a calculation can end in one that is up to 0.1 eV per atom above the lowest, with another gap and another ranking of the magnetic orders.", "r²SCAN puts the filled 5f levels of plutonium too high and the empty ones too low, so the real gap may be much wider than r²SCAN's, as it was by 1.5 to 2 eV in our tests of three dioxides.", "r²SCAN+rVV10 can choose the wrong magnetic order, or give one to a crystal that really has none."], "caution": "The crystal's structure or ground state is in some doubt; see the notes after the results.", "values": {"band_gap_eV": 0.68, "gap_type": "direct", "valence_top_at": "M", "conduction_bottom_at": "M", "least_direct_gap_eV": 0.68, "band_gap_with_spin_orbit_eV": null}, "structure": {"cell": {"a": 7.297, "c": 6.361}, "sites": [["In", "1a", 0, 0, 0], ["Pu", "2d", "1/3", "2/3", 0.5], ["Cl", "6k", 0.3684, 0, 0.2563]], "relaxed_in": "r²SCAN+rVV10", "starting_structure": "a calculated one from the Alexandria database"}, "ground_state": {"method": "r²SCAN+rVV10", "program": "dft", "energy_above_hull_meV_per_atom": 153, "band_gap_eV": 0.29, "band_gap_with_spin_orbit_eV": 0.28, "magnetic_order": "ferromagnetic", "kind_of_order_is_decided_in_this_method": false}, "notes_on_the_results": {"notes": ["Both edges belong to the majority spin.", "HSE06 with spin–orbit coupling isn't set up here for magnets. The change that the coupling makes in r²SCAN+rVV10 would leave a gap of 0.67 eV, but what it does to this partly filled shell there needn't hold in HSE06.", "The remaining notes are on the crystal's structure and ground state.", "The ground state's moments on plutonium are the spins alone, without the orbital moments that spin–orbit coupling brings. The real moments on plutonium, and their order, may be quite different, or they may vanish.", "The magnetic order is undecided, since an order that lay near or below parallel spins in rougher runs has no final run on this structure.", "A distortion to a lower symmetry strains the crystal by up to 2.6% and shifts atoms by up to 0.07 Å, which is averaged out in the structure that is given."]}, "run_times": {"this_property": ["HSE06 single point with band energies, 3 runs (9 atoms, 36 k-points, spin-polarised): from 6.1 min to 33 min (both of those: bands at 7 k-points) on 16 vCPUs (Intel Xeon), summing to 46 min.", "PBEsol+U single point, 2 runs (9 atoms, 8 k-points, spin-polarised): 15 to 98 s each on 4 vCPUs (Intel Xeon).", "PBEsol+U search for the lowest filling of the orbitals (9 atoms, 8 k-points, spin-polarised, light settings): 3.3 min on 4 vCPUs (Intel Xeon).", "Together these used 13 vCPU-hours."]}}